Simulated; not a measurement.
{"series": "F at the O vacancy of amorphous Al₂O₃ in a stack of amorphous ZrO₂ on amorphous Al₂O₃, by its depth at interface 1, amorphous ZrO₂ under amorphous Al₂O₃", "what_changes": "its depth, and with it the local bonds and strain, which differ from site to site", "about": "These values are gathered from the members' own records, and the series may have further members that aren't given here. A pair of members is compared in the methods that have both. The methods disagree on it if two put it in opposite orders, each by more than any stated margin, and it's otherwise too close to tell if one is within that margin. Signs are counted likewise. A percentage is null where the mean size is within the margin. Agreement between methods doesn't show that they're right.", "quantities": [{"quantity": "the binding energy against the free atoms or radicals, in eV, with the Fermi level at mid-gap in amorphous ZrO₂", "methods_and_checks": ["Plane-wave PAW DFT, with waves that fade out about a cutoff of 510 eV and end at 561, the one k-point (¼, ¼, ¼) and 0.01 eV of Gaussian smearing. The meta-GGA r²SCAN and the screened hybrid HSE06 each relaxed all the atoms, at a fixed lattice. The learned potential PET-MAD proposed the forms. Each defect is in its lowest held charge, and a group such as OH is whole unless a note says otherwise. A layer's band edges are calculated apart, in the same functional on a k-mesh, and lined up by the potential at its inner atoms. They are the bulk material's, and lack a thin layer's confinement, though a monolayer's are those of the lone sheet. A crystal's have r²SCAN's shift from spin–orbit coupling, which nothing else has, and a glass's lie in the tails of its bands. Against 10 measured activation energies of H₂'s reaction with dangling bonds and of the H's loss, with zero-point terms, HSE06 was 0.35 eV off on average (16% of their size). That missed our marks, but beat predicting no change between like cases. The others' mean misses were: HISS 0.36 eV (17%), r²SCAN 0.39 eV (18%). At the Si and Ge of a channel, its barriers counted from H₂ in the gas were on average 0.33 eV too low (21%), and its energies to free an H atom 0.48 eV too high (18%). Some of the measured barriers count from H₂ dissolved in the oxide, which could move that first error by 0.1 eV (6%) either way. Those are all in Si, SiGe, SiC or SiO₂, and no other material's, passivant's or step's energy was checked. r²SCAN's anharmonic X–H stretches were on average 2.6% from 12 measured ones, some of them on free surfaces. That failed our check, as it did no better between like cases than predicting no change. Against 10 measured levels of dangling bonds at Si and SiC under SiO₂, HSE06 was 0.58 eV off on average (28% of the gap). That failed our check, as it did no better between like cases than predicting no change. On Si its +1/0 levels were on average 0.31 eV too low (28%), and its 0/−1 levels 0.13 eV too high (12%). On SiC those of a C adatom over a second-layer C, which may not be the measured centre, were 2.01 eV too high (62%). Against 46 measured levels of main-group defects in bulk crystals, placed in the middle of such stacks' channels, HSE06 gave a value for 43, and was 0.13 eV off on average (7% of the gap). That missed our marks, but beat predicting no change between like cases. Against 24 measured levels of transition metals placed likewise, HSE06 was 0.18 eV off on average (13% of the gap). That passed our check. Against 9 measured levels in insulators, which are less surely assigned, HSE06 gave a value for 7, and was 0.54 eV off on average (8% of the insulator's calculated gap), mostly too low. That missed our marks, but beat predicting no change between like cases. Against 36 measured valence offsets at insulators, HSE06 was 0.73 eV off on average (36% of their size), mostly too low. That missed our marks, but beat predicting no change between like cases. HSE06's isotropic hyperfine couplings were a median of 22% from 9 measured ones. That missed our marks, but beat predicting no change between like cases."], "members": [{"member": "at a depth of 0.1 Å (O247, which was bonded to two Al and one Zr)", "note": "At mid-gap HSE06 has the charge +2 when bare, and +1 with the passivant. Bare: In HSE06's charge +2 the atoms that have moved or rebonded reach nearly or right across the cell, so that form may need its own periodic images. Bare: In HSE06 these atoms have left their sites in the clean stack, by up to 2.5 Å: in charge +2, Al134. The energies and levels of such a charge include that rearrangement. With the passivant: In HSE06's charge +3 the stack's own anions have bonded to each other (O116–O188), which takes two holes. A level that makes such a bond may be the stack's own, and the search reaches it beside only some defects."}, {"member": "at a depth of 0.9 Å (O201, which was bonded to two Al and one Zr)", "note": "At mid-gap HSE06 has the charge +2 when bare, and +1 with the passivant. Bare: In HSE06's charge +2 the atoms that have moved or rebonded reach nearly or right across the cell, so that form may need its own periodic images. Bare: In HSE06 these atoms have left their sites in the clean stack, by up to 1.7 Å: in charge +2, +1 and 0, O208. The energies and levels of such a charge include that rearrangement. Bare: In HSE06's charge +2, +1 and 0 the stack has rebonded well beyond the defect, and an atom over 5 Å away has moved by over 1 Å. Its energy and levels include that rearrangement."}, {"member": "at a depth of 1.9 Å (O228, which was bonded to three Al)", "note": "At mid-gap HSE06 has the charge +2 when bare, and +1 with the passivant. Bare: In HSE06's charge +2 and 0 the atoms that have moved or rebonded reach nearly or right across the cell, so that form may need its own periodic images. Bare: In HSE06 these atoms have left their sites in the clean stack, by up to 1.6 Å: in charge +1 and 0, Al131. The energies and levels of such a charge include that rearrangement. Bare: In charge +2 and 0 the atoms ended in different forms in HSE06 and r²SCAN, so part of their difference is one of structure.", "HSE06": 3.9, "HISS": 3.75, "r²SCAN": 4.69}, {"member": "at a depth of 5.2 Å (O186, which was bonded to three Al)", "note": "At mid-gap HSE06 has the charge +2 when bare, and +1 with the passivant. Bare: In r²SCAN charge +2 lies 3.82 eV lower, by its relaxation alone, once the defect has moved to a site nearby, which isn't counted here. With the passivant: In r²SCAN charge +1 lies 0.63 eV lower, by its relaxation alone, once the defect has moved to a site nearby, which isn't counted here. With the passivant: In HSE06's charge +3 the stack's own anions have bonded to each other (O67–O224), which takes two holes. A level that makes such a bond may be the stack's own, and the search reaches it beside only some defects."}]}, {"quantity": "the energy that passivation takes up, in eV, with atoms exchanged with their elements and the Fermi level at mid-gap in amorphous ZrO₂", "methods_and_checks": ["Plane-wave PAW DFT, with waves that fade out about a cutoff of 510 eV and end at 561, the one k-point (¼, ¼, ¼) and 0.01 eV of Gaussian smearing. The meta-GGA r²SCAN and the screened hybrid HSE06 each relaxed all the atoms, at a fixed lattice. The learned potential PET-MAD proposed the forms. Each defect is in its lowest held charge, and a group such as OH is whole unless a note says otherwise. A layer's band edges are calculated apart, in the same functional on a k-mesh, and lined up by the potential at its inner atoms. They are the bulk material's, and lack a thin layer's confinement, though a monolayer's are those of the lone sheet. A crystal's have r²SCAN's shift from spin–orbit coupling, which nothing else has, and a glass's lie in the tails of its bands. Against 10 measured activation energies of H₂'s reaction with dangling bonds and of the H's loss, with zero-point terms, HSE06 was 0.35 eV off on average (16% of their size). That missed our marks, but beat predicting no change between like cases. The others' mean misses were: HISS 0.36 eV (17%), r²SCAN 0.39 eV (18%). At the Si and Ge of a channel, its barriers counted from H₂ in the gas were on average 0.33 eV too low (21%), and its energies to free an H atom 0.48 eV too high (18%). Some of the measured barriers count from H₂ dissolved in the oxide, which could move that first error by 0.1 eV (6%) either way. Those are all in Si, SiGe, SiC or SiO₂, and no other material's, passivant's or step's energy was checked. r²SCAN's anharmonic X–H stretches were on average 2.6% from 12 measured ones, some of them on free surfaces. That failed our check, as it did no better between like cases than predicting no change. Against 10 measured levels of dangling bonds at Si and SiC under SiO₂, HSE06 was 0.58 eV off on average (28% of the gap). That failed our check, as it did no better between like cases than predicting no change. On Si its +1/0 levels were on average 0.31 eV too low (28%), and its 0/−1 levels 0.13 eV too high (12%). On SiC those of a C adatom over a second-layer C, which may not be the measured centre, were 2.01 eV too high (62%). Against 46 measured levels of main-group defects in bulk crystals, placed in the middle of such stacks' channels, HSE06 gave a value for 43, and was 0.13 eV off on average (7% of the gap). That missed our marks, but beat predicting no change between like cases. Against 24 measured levels of transition metals placed likewise, HSE06 was 0.18 eV off on average (13% of the gap). That passed our check. Against 9 measured levels in insulators, which are less surely assigned, HSE06 gave a value for 7, and was 0.54 eV off on average (8% of the insulator's calculated gap), mostly too low. That missed our marks, but beat predicting no change between like cases. Against 36 measured valence offsets at insulators, HSE06 was 0.73 eV off on average (36% of their size), mostly too low. That missed our marks, but beat predicting no change between like cases. HSE06's isotropic hyperfine couplings were a median of 22% from 9 measured ones. That missed our marks, but beat predicting no change between like cases."], "members": [{"member": "at a depth of 0.1 Å (O247, which was bonded to two Al and one Zr)", "note": "At mid-gap HSE06 has the charge +2 when bare, and +1 with the passivant. Bare: In HSE06's charge +2 the atoms that have moved or rebonded reach nearly or right across the cell, so that form may need its own periodic images. Bare: In HSE06 these atoms have left their sites in the clean stack, by up to 2.5 Å: in charge +2, Al134. The energies and levels of such a charge include that rearrangement. With the passivant: In HSE06's charge +3 the stack's own anions have bonded to each other (O116–O188), which takes two holes. A level that makes such a bond may be the stack's own, and the search reaches it beside only some defects."}, {"member": "at a depth of 0.9 Å (O201, which was bonded to two Al and one Zr)", "note": "At mid-gap HSE06 has the charge +2 when bare, and +1 with the passivant. Bare: In HSE06's charge +2 the atoms that have moved or rebonded reach nearly or right across the cell, so that form may need its own periodic images. Bare: In HSE06 these atoms have left their sites in the clean stack, by up to 1.7 Å: in charge +2, +1 and 0, O208. The energies and levels of such a charge include that rearrangement. Bare: In HSE06's charge +2, +1 and 0 the stack has rebonded well beyond the defect, and an atom over 5 Å away has moved by over 1 Å. Its energy and levels include that rearrangement."}, {"member": "at a depth of 1.9 Å (O228, which was bonded to three Al)", "note": "At mid-gap HSE06 has the charge +2 when bare, and +1 with the passivant. Bare: In HSE06's charge +2 and 0 the atoms that have moved or rebonded reach nearly or right across the cell, so that form may need its own periodic images. Bare: In HSE06 these atoms have left their sites in the clean stack, by up to 1.6 Å: in charge +1 and 0, Al131. The energies and levels of such a charge include that rearrangement. Bare: In charge +2 and 0 the atoms ended in different forms in HSE06 and r²SCAN, so part of their difference is one of structure.", "HSE06": -3.13, "HISS": -3.1, "r²SCAN": -3.83}, {"member": "at a depth of 5.2 Å (O186, which was bonded to three Al)", "note": "At mid-gap HSE06 has the charge +2 when bare, and +1 with the passivant. Bare: In r²SCAN charge +2 lies 3.82 eV lower, by its relaxation alone, once the defect has moved to a site nearby, which isn't counted here. With the passivant: In r²SCAN charge +1 lies 0.63 eV lower, by its relaxation alone, once the defect has moved to a site nearby, which isn't counted here. With the passivant: In HSE06's charge +3 the stack's own anions have bonded to each other (O67–O224), which takes two holes. A level that makes such a bond may be the stack's own, and the search reaches it beside only some defects."}]}, {"quantity": "the level +3/+2 with the passivant, in eV over the valence edge of amorphous ZrO₂", "methods_and_checks": ["Plane-wave PAW DFT, with waves that fade out about a cutoff of 510 eV and end at 561, the one k-point (¼, ¼, ¼) and 0.01 eV of Gaussian smearing. The meta-GGA r²SCAN and the screened hybrid HSE06 each relaxed all the atoms, at a fixed lattice. The learned potential PET-MAD proposed the forms. Each defect is in its lowest held charge, and a group such as OH is whole unless a note says otherwise. A layer's band edges are calculated apart, in the same functional on a k-mesh, and lined up by the potential at its inner atoms. They are the bulk material's, and lack a thin layer's confinement, though a monolayer's are those of the lone sheet. A crystal's have r²SCAN's shift from spin–orbit coupling, which nothing else has, and a glass's lie in the tails of its bands. Against 10 measured activation energies of H₂'s reaction with dangling bonds and of the H's loss, with zero-point terms, HSE06 was 0.35 eV off on average (16% of their size). That missed our marks, but beat predicting no change between like cases. The others' mean misses were: HISS 0.36 eV (17%), r²SCAN 0.39 eV (18%). At the Si and Ge of a channel, its barriers counted from H₂ in the gas were on average 0.33 eV too low (21%), and its energies to free an H atom 0.48 eV too high (18%). Some of the measured barriers count from H₂ dissolved in the oxide, which could move that first error by 0.1 eV (6%) either way. Those are all in Si, SiGe, SiC or SiO₂, and no other material's, passivant's or step's energy was checked. r²SCAN's anharmonic X–H stretches were on average 2.6% from 12 measured ones, some of them on free surfaces. That failed our check, as it did no better between like cases than predicting no change. Against 10 measured levels of dangling bonds at Si and SiC under SiO₂, HSE06 was 0.58 eV off on average (28% of the gap). That failed our check, as it did no better between like cases than predicting no change. On Si its +1/0 levels were on average 0.31 eV too low (28%), and its 0/−1 levels 0.13 eV too high (12%). On SiC those of a C adatom over a second-layer C, which may not be the measured centre, were 2.01 eV too high (62%). Against 46 measured levels of main-group defects in bulk crystals, placed in the middle of such stacks' channels, HSE06 gave a value for 43, and was 0.13 eV off on average (7% of the gap). That missed our marks, but beat predicting no change between like cases. Against 24 measured levels of transition metals placed likewise, HSE06 was 0.18 eV off on average (13% of the gap). That passed our check. Against 9 measured levels in insulators, which are less surely assigned, HSE06 gave a value for 7, and was 0.54 eV off on average (8% of the insulator's calculated gap), mostly too low. That missed our marks, but beat predicting no change between like cases. Against 36 measured valence offsets at insulators, HSE06 was 0.73 eV off on average (36% of their size), mostly too low. That missed our marks, but beat predicting no change between like cases. HSE06's isotropic hyperfine couplings were a median of 22% from 9 measured ones. That missed our marks, but beat predicting no change between like cases."], "members": [{"member": "at a depth of 0.1 Å (O247, which was bonded to two Al and one Zr)", "note": "Bare: In HSE06 these atoms have left their sites in the clean stack, by up to 2.5 Å: in charge +2, Al134. The energies and levels of such a charge include that rearrangement. With the passivant: In HSE06's charge +3 the stack's own anions have bonded to each other (O116–O188), which takes two holes. A level that makes such a bond may be the stack's own, and the search reaches it beside only some defects.", "HSE06": 0.22, "HISS": 0.64, "TASK": -0.77}, {"member": "at a depth of 5.2 Å (O186, which was bonded to three Al)", "note": "In HSE06 these two charges are never the lowest together. Bare: In r²SCAN charge +2 lies 3.82 eV lower, by its relaxation alone, once the defect has moved to a site nearby, which isn't counted here. With the passivant: In r²SCAN charge +1 lies 0.63 eV lower, by its relaxation alone, once the defect has moved to a site nearby, which isn't counted here. With the passivant: In HSE06's charge +3 the stack's own anions have bonded to each other (O67–O224), which takes two holes. A level that makes such a bond may be the stack's own, and the search reaches it beside only some defects.", "HSE06": 0.9, "HISS": 1.3, "TASK": -0.14}], "agreement": {"margin": 0.05, "HISS against HSE06": {"on_each_member's_sign": {"agree": 2, "disagree": 0}, "on_each_pair's_order": {"agree": 1, "disagree": 0}, "mean_difference": 0.41, "mean_absolute_difference_as_percent_of_the_mean_size": 73.2, "mean_absolute_difference_in_changes_between_members_as_percent_of_their_mean_size": 2.9}, "TASK against HSE06": {"on_each_member's_sign": {"agree": 0, "disagree": 2}, "on_each_pair's_order": {"agree": 1, "disagree": 0}, "mean_difference": -1.02, "mean_absolute_difference_as_percent_of_the_mean_size": 181.2, "mean_absolute_difference_in_changes_between_members_as_percent_of_their_mean_size": 7.4}}}, {"quantity": "the level +2/+1 with the passivant, in eV over the valence edge of amorphous ZrO₂", "methods_and_checks": ["Plane-wave PAW DFT, with waves that fade out about a cutoff of 510 eV and end at 561, the one k-point (¼, ¼, ¼) and 0.01 eV of Gaussian smearing. The meta-GGA r²SCAN and the screened hybrid HSE06 each relaxed all the atoms, at a fixed lattice. The learned potential PET-MAD proposed the forms. Each defect is in its lowest held charge, and a group such as OH is whole unless a note says otherwise. A layer's band edges are calculated apart, in the same functional on a k-mesh, and lined up by the potential at its inner atoms. They are the bulk material's, and lack a thin layer's confinement, though a monolayer's are those of the lone sheet. A crystal's have r²SCAN's shift from spin–orbit coupling, which nothing else has, and a glass's lie in the tails of its bands. Against 10 measured activation energies of H₂'s reaction with dangling bonds and of the H's loss, with zero-point terms, HSE06 was 0.35 eV off on average (16% of their size). That missed our marks, but beat predicting no change between like cases. The others' mean misses were: HISS 0.36 eV (17%), r²SCAN 0.39 eV (18%). At the Si and Ge of a channel, its barriers counted from H₂ in the gas were on average 0.33 eV too low (21%), and its energies to free an H atom 0.48 eV too high (18%). Some of the measured barriers count from H₂ dissolved in the oxide, which could move that first error by 0.1 eV (6%) either way. Those are all in Si, SiGe, SiC or SiO₂, and no other material's, passivant's or step's energy was checked. r²SCAN's anharmonic X–H stretches were on average 2.6% from 12 measured ones, some of them on free surfaces. That failed our check, as it did no better between like cases than predicting no change. Against 10 measured levels of dangling bonds at Si and SiC under SiO₂, HSE06 was 0.58 eV off on average (28% of the gap). That failed our check, as it did no better between like cases than predicting no change. On Si its +1/0 levels were on average 0.31 eV too low (28%), and its 0/−1 levels 0.13 eV too high (12%). On SiC those of a C adatom over a second-layer C, which may not be the measured centre, were 2.01 eV too high (62%). Against 46 measured levels of main-group defects in bulk crystals, placed in the middle of such stacks' channels, HSE06 gave a value for 43, and was 0.13 eV off on average (7% of the gap). That missed our marks, but beat predicting no change between like cases. Against 24 measured levels of transition metals placed likewise, HSE06 was 0.18 eV off on average (13% of the gap). That passed our check. Against 9 measured levels in insulators, which are less surely assigned, HSE06 gave a value for 7, and was 0.54 eV off on average (8% of the insulator's calculated gap), mostly too low. That missed our marks, but beat predicting no change between like cases. Against 36 measured valence offsets at insulators, HSE06 was 0.73 eV off on average (36% of their size), mostly too low. That missed our marks, but beat predicting no change between like cases. HSE06's isotropic hyperfine couplings were a median of 22% from 9 measured ones. That missed our marks, but beat predicting no change between like cases."], "members": [{"member": "at a depth of 0.1 Å (O247, which was bonded to two Al and one Zr)", "note": "Bare: In HSE06 these atoms have left their sites in the clean stack, by up to 2.5 Å: in charge +2, Al134. The energies and levels of such a charge include that rearrangement. With the passivant: In HSE06's charge +3 the stack's own anions have bonded to each other (O116–O188), which takes two holes. A level that makes such a bond may be the stack's own, and the search reaches it beside only some defects.", "HSE06": 0.56, "HISS": 1.03, "TASK": -0.25, "r²SCAN": -0.1}, {"member": "at a depth of 5.2 Å (O186, which was bonded to three Al)", "note": "In HSE06 these two charges are never the lowest together. Bare: In r²SCAN charge +2 lies 3.82 eV lower, by its relaxation alone, once the defect has moved to a site nearby, which isn't counted here. With the passivant: In r²SCAN charge +1 lies 0.63 eV lower, by its relaxation alone, once the defect has moved to a site nearby, which isn't counted here. With the passivant: In HSE06's charge +3 the stack's own anions have bonded to each other (O67–O224), which takes two holes. A level that makes such a bond may be the stack's own, and the search reaches it beside only some defects.", "HSE06": 0.73, "HISS": 1.34, "TASK": -0.85, "r²SCAN": -0.17}], "agreement": {"margin": 0.05, "HISS against HSE06": {"on_each_member's_sign": {"agree": 2, "disagree": 0}, "on_each_pair's_order": {"agree": 1, "disagree": 0}, "mean_difference": 0.54, "mean_absolute_difference_as_percent_of_the_mean_size": 83.7, "mean_absolute_difference_in_changes_between_members_as_percent_of_their_mean_size": 82.4}, "TASK against HSE06": {"on_each_member's_sign": {"agree": 0, "disagree": 2}, "on_each_pair's_order": {"agree": 0, "disagree": 1}, "mean_difference": -1.2, "mean_absolute_difference_as_percent_of_the_mean_size": 185.3, "mean_absolute_difference_in_changes_between_members_as_percent_of_their_mean_size": 452.9}, "r²SCAN against HSE06": {"on_each_member's_sign": {"agree": 0, "disagree": 2}, "on_each_pair's_order": {"agree": 0, "disagree": 1}, "mean_difference": -0.78, "mean_absolute_difference_as_percent_of_the_mean_size": 120.9, "mean_absolute_difference_in_changes_between_members_as_percent_of_their_mean_size": 141.2}}}, {"quantity": "the level +1/0 with the passivant, in eV over the valence edge of amorphous ZrO₂", "methods_and_checks": ["Plane-wave PAW DFT, with waves that fade out about a cutoff of 510 eV and end at 561, the one k-point (¼, ¼, ¼) and 0.01 eV of Gaussian smearing. The meta-GGA r²SCAN and the screened hybrid HSE06 each relaxed all the atoms, at a fixed lattice. The learned potential PET-MAD proposed the forms. Each defect is in its lowest held charge, and a group such as OH is whole unless a note says otherwise. A layer's band edges are calculated apart, in the same functional on a k-mesh, and lined up by the potential at its inner atoms. They are the bulk material's, and lack a thin layer's confinement, though a monolayer's are those of the lone sheet. A crystal's have r²SCAN's shift from spin–orbit coupling, which nothing else has, and a glass's lie in the tails of its bands. Against 10 measured activation energies of H₂'s reaction with dangling bonds and of the H's loss, with zero-point terms, HSE06 was 0.35 eV off on average (16% of their size). That missed our marks, but beat predicting no change between like cases. The others' mean misses were: HISS 0.36 eV (17%), r²SCAN 0.39 eV (18%). At the Si and Ge of a channel, its barriers counted from H₂ in the gas were on average 0.33 eV too low (21%), and its energies to free an H atom 0.48 eV too high (18%). Some of the measured barriers count from H₂ dissolved in the oxide, which could move that first error by 0.1 eV (6%) either way. Those are all in Si, SiGe, SiC or SiO₂, and no other material's, passivant's or step's energy was checked. r²SCAN's anharmonic X–H stretches were on average 2.6% from 12 measured ones, some of them on free surfaces. That failed our check, as it did no better between like cases than predicting no change. Against 10 measured levels of dangling bonds at Si and SiC under SiO₂, HSE06 was 0.58 eV off on average (28% of the gap). That failed our check, as it did no better between like cases than predicting no change. On Si its +1/0 levels were on average 0.31 eV too low (28%), and its 0/−1 levels 0.13 eV too high (12%). On SiC those of a C adatom over a second-layer C, which may not be the measured centre, were 2.01 eV too high (62%). Against 46 measured levels of main-group defects in bulk crystals, placed in the middle of such stacks' channels, HSE06 gave a value for 43, and was 0.13 eV off on average (7% of the gap). That missed our marks, but beat predicting no change between like cases. Against 24 measured levels of transition metals placed likewise, HSE06 was 0.18 eV off on average (13% of the gap). That passed our check. Against 9 measured levels in insulators, which are less surely assigned, HSE06 gave a value for 7, and was 0.54 eV off on average (8% of the insulator's calculated gap), mostly too low. That missed our marks, but beat predicting no change between like cases. Against 36 measured valence offsets at insulators, HSE06 was 0.73 eV off on average (36% of their size), mostly too low. That missed our marks, but beat predicting no change between like cases. HSE06's isotropic hyperfine couplings were a median of 22% from 9 measured ones. That missed our marks, but beat predicting no change between like cases."], "members": [{"member": "at a depth of 0.1 Å (O247, which was bonded to two Al and one Zr)", "note": "Bare: In HSE06 these atoms have left their sites in the clean stack, by up to 2.5 Å: in charge +2, Al134. The energies and levels of such a charge include that rearrangement. With the passivant: In HSE06's charge +3 the stack's own anions have bonded to each other (O116–O188), which takes two holes. A level that makes such a bond may be the stack's own, and the search reaches it beside only some defects.", "HSE06": 4.62, "HISS": 5.25, "TASK": 4.23, "r²SCAN": 3.85}, {"member": "at a depth of 0.9 Å (O201, which was bonded to two Al and one Zr)", "note": "Bare: In HSE06 these atoms have left their sites in the clean stack, by up to 1.7 Å: in charge +2, +1 and 0, O208. The energies and levels of such a charge include that rearrangement. Bare: In HSE06's charge +2, +1 and 0 the stack has rebonded well beyond the defect, and an atom over 5 Å away has moved by over 1 Å. Its energy and levels include that rearrangement.", "HSE06": 4.7, "HISS": 5.4, "TASK": 4.37, "r²SCAN": 3.9}], "agreement": {"margin": 0.05, "HISS against HSE06": {"on_each_member's_sign": {"agree": 2, "disagree": 0}, "on_each_pair's_order": {"agree": 1, "disagree": 0}, "mean_difference": 0.665, "mean_absolute_difference_as_percent_of_the_mean_size": 14.3, "mean_absolute_difference_in_changes_between_members_as_percent_of_their_mean_size": 87.5}, "TASK against HSE06": {"on_each_member's_sign": {"agree": 2, "disagree": 0}, "on_each_pair's_order": {"agree": 1, "disagree": 0}, "mean_difference": -0.36, "mean_absolute_difference_as_percent_of_the_mean_size": 7.7, "mean_absolute_difference_in_changes_between_members_as_percent_of_their_mean_size": 75.0}, "r²SCAN against HSE06": {"on_each_member's_sign": {"agree": 2, "disagree": 0}, "on_each_pair's_order": {"agree": 0, "disagree": 0, "too_close_to_tell": 1}, "mean_difference": -0.785, "mean_absolute_difference_as_percent_of_the_mean_size": 16.8, "mean_absolute_difference_in_changes_between_members_as_percent_of_their_mean_size": 37.5}}}]}